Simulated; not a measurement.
{"film": "amorphous ZrSiO₄", "guest": "Li", "method": "Plane-wave PAW DFT in our DFT code, at Γ, in fixed periodic cells with one added atom of the guest. Many starts were proposed by a learned potential, and r²SCAN found every structure here, with a cutoff of 330 eV, coarse grids and a held total spin. Energies are single points at those structures, with a free spin and the program's search for lower electronic states, in r²SCAN, r²SCAN+rVV10 and PBEsol at 570 eV, and in HSE06 and DD-PBE0 at 510 eV. (The cutoffs are smooth, and the program's warnings quote their upper ends, 10% higher.) Another method may prefer another site, spin or path than r²SCAN's. DD-PBE0 is PBE0 with 1/ε∞ of exact exchange, here 0.3. A full shell with a wide gap was tested for a magnetic state only in r²SCAN. There is no spin–orbit coupling, and no thermal or zero-point term. A cell's highest filled and lowest empty Kohn–Sham levels are given where they lie at the guest, shifted for its images, which can put them outside the gap.", "cells": "The film is modelled by 6 periodic cells, with no surface, which were chosen from 8 for a low energy, a wide gap and few dangling bonds. First the learned potential PET-MAD-S 1.6 quenched them from the melt at a median rate of about 70 K/ps, with springs to keep hot anions from pairing. r²SCAN, in an earlier build of our DFT code, then aged each by keeping whichever of over 100 local disturbances lowered it, and r²SCAN+rVV10 relaxed it to zero stress. This record uses 2 of them.", "check_against_measurements": "We found no measured energy of solution or charge level to check these against. Ten ions' bonds in silica, two silicate glasses and As₂Se₃ were a mean of 3.7% from those in X-ray absorption, and mostly too long, which missed our mark of 3%. The measured ions have compensating charges nearby, which these lack, and six are in a glass of another composition.", "known_errors": "Cells scatter by a median 0.14 eV, and in 10 trials another seed's first search moved the stablest energy by a mean of 0.15 eV (each about 6% of a typical one), and at worst by 0.65 eV. In cells four times as large, 9 energies at charge +1 moved by a mean of 0.02 eV (about 1%), 16 at +2 by 0.10 eV (2%), and 10 at higher charges by 0.25 eV (5%), and at worst by 0.53 eV. About a tenth of charged sites have a potential that is centred away from the guest, and can be further off. VASP's r²SCAN, at the same structures, differed from 21 energies of solution by a mean of 0.04 eV (1.5%). A search twice as hard found a site over 0.1 eV lower for 16 of 81 charges, and ended that much higher for 3. Real films have rarer and deeper sites, and other defects, than a few small cells do, and their density may differ.", "film_alone": {"atoms_in_a_cell": {"O": 72, "Si": 18, "Zr": 18}, "density_g_per_cm3": 3.84, "r²SCAN_permittivity_at_Γ_as_a_median_of_three_cells": {"static": 10.43, "optical": 3.29}, "gap_at_Γ_eV": {"r²SCAN": 4.34, "r²SCAN+rVV10": 4.32, "PBEsol": 3.81, "HSE06": 5.51, "DD-PBE0": 6.78}}, "definitions": "An energy of solution is that of moving one atom from its own crystal (bcc Li, relaxed in each semilocal method on a dense mesh), or from the vacuum, to the lowest site found in a cell. Any electrons go to or from the middle of that method's gap. A real contact sets another Fermi level, and each eV higher adds the charge × 1 eV, so a negative energy needn't mean that the metal dissolves. A charge is the whole cell's, and needn't be the guest's oxidation state. Its images are corrected by Kumagai and Oba's scheme. Charges from 0 to +1 were tried. A learned potential relaxed over 100 starts in a cell, in its voids and its bonds, and at each charge r²SCAN relaxed the lowest few and some others. The guest replaces no atom, so a slow reaction with the film could end lower. A charge has values only if r²SCAN leaves no loose electron, hole or spin in the film in at least half of the cells, though the film's own bonds may take up or give a pair of electrons. A level under 0 or over the gap lies in a band. Two of the film's atoms count as bonded up to 0.33 Å over their covalent radii's sum, unless both are Si, Ge, B or P and they share two or more N, O or C neighbours. A bond is listed as broken or made only if their distance also changes by over 0.5 Å, and a metal's contacts with metals, Si or Ge aren't listed.", "stablest_charge_at_mid-gap": {"r²SCAN": "+1", "r²SCAN+rVV10": "+1", "PBEsol": "+1", "HSE06": "+1", "DD-PBE0": "+1"}, "its_mean_energy_of_solution_eV": {"from_its_crystal": {"r²SCAN": -3.0, "r²SCAN+rVV10": -3.07, "PBEsol": -2.86}, "from_the_free_atom": {"r²SCAN": -4.58, "r²SCAN+rVV10": -4.69, "PBEsol": -4.53, "HSE06": -4.61, "DD-PBE0": -4.67}}, "references'_moments_μB": {"the_free_atom": 1.0}, "methods_agree_on": {"the_sign_from_its_crystal": true, "the_sign_from_the_free_atom": true}, "by_charge": {"+1": {"mean_from_its_crystal_eV": {"r²SCAN": -3.0, "r²SCAN+rVV10": -3.07, "PBEsol": -2.86}, "mean_from_the_free_atom_eV": {"r²SCAN": -4.58, "r²SCAN+rVV10": -4.69, "PBEsol": -4.53, "HSE06": -4.61, "DD-PBE0": -4.67}, "r²SCAN_lowest_sites": {"cell 1": {"from_its_crystal_eV": -3.04, "charge_correction_in_that_eV": 0.13, "film's_bonds_changed": {"broken": {"Zr–O": 1}, "made": {"Zr–O": 3}}, "neighbours_Å": "O 1.95, O 2.00, O 2.18, O 2.18, O 2.21", "guest's_Bader_charge_e": 0.91, "cell's_moment_μB": 0, "atoms_within_3.6_Å_of_the_guest_xyz": "O 0.58 1.36 1.27; O -0.15 -1.87 0.68; O -0.34 -0.31 -2.13; O 1.75 0.80 -1.03; O -2.05 0.14 0.81; Si 1.15 0.26 -2.42; Si 0.61 -3.02 -0.14; Zr 2.42 1.82 0.73; Zr -1.20 1.88 2.19; Zr -1.72 -1.69 2.05; O 1.97 -2.38 -0.71; Si -3.39 -0.11 -0.16; O -2.96 -1.20 -1.31; Zr -1.53 -1.92 -2.47; O -1.16 -0.01 3.35; O -1.37 3.25 0.48"}, "cell 2": {"from_its_crystal_eV": -2.96, "charge_correction_in_that_eV": 0.2, "film's_bonds_changed": "none", "neighbours_Å": "O 1.97, O 2.05, O 2.09", "guest's_Bader_charge_e": 0.93, "cell's_moment_μB": 0, "atoms_within_3.6_Å_of_the_guest_xyz": "O 0.69 1.36 1.25; O 0.00 -0.32 -2.03; O -1.14 -0.59 1.65; Zr -0.85 1.24 2.61; Si 1.06 0.65 -2.83; O 2.44 0.78 -2.07; Si -1.72 -1.95 2.33; O -1.62 2.85 1.25"}}}}, "charges_with_no_value": {"0": "In r²SCAN an electron lies in the film, away from the guest, in most or all of the cells."}, "run_times": ["the guest's starting places, by geometry alone, 2 runs: 11 s each on 4 vCPUs (Intel Xeon).", "relaxations with a learned potential, and not DFT, 8 runs (109 atoms): 7 to 21 s each on one shared H100.", "relaxations at each charge, in r²SCAN at the searches' cutoff, in our DFT code, 2 runs (109 atoms): 1,145 to 1,383 s each on 8 vCPUs (AMD EPYC 9755, Intel Xeon).", "single points in r²SCAN, then r²SCAN+rVV10, then PBEsol, with the search for lower states, in our DFT code, 4 runs (108 to 109 atoms): 109 to 314 s each on 8 vCPUs (AMD EPYC, Intel Xeon).", "single points in HSE06, then DD-PBE0, with the search for lower states, in our DFT code, 2 runs (108 atoms): 16 to 18 s each on one H200.", "single points in HSE06, then DD-PBE0, with the search for lower states, in our DFT code, 2 runs (109 atoms): 173 to 207 s each on 16 vCPUs (Intel Xeon).", "relaxations of the film with the guest taken out, in r²SCAN at the searches' cutoff, in our DFT code, 2 runs (108 atoms): 38 to 64 s each on 4 vCPUs (AMD EPYC).", "the free atom in r²SCAN, in our DFT code (1 atoms): 29 s on 8 vCPUs (AMD EPYC).", "the free atom in r²SCAN+rVV10, in our DFT code (1 atoms): 35 s on 8 vCPUs (AMD EPYC).", "the free atom in PBEsol, in our DFT code (1 atoms): 17 s on 8 vCPUs (AMD EPYC).", "the free atom in HSE06, in our DFT code (1 atoms): 22 s on 8 vCPUs (AMD EPYC).", "the free atom in DD-PBE0, in our DFT code (1 atoms): 23 s on 8 vCPUs (AMD EPYC).", "the guest's own crystal, relaxed in r²SCAN, in our DFT code (1 atoms): 8 s on 8 vCPUs (AMD EPYC).", "the guest's own crystal, relaxed in r²SCAN+rVV10, in our DFT code (1 atoms): 10 s on 8 vCPUs (AMD EPYC).", "the guest's own crystal, relaxed in PBEsol, in our DFT code (1 atoms): 7 s on 8 vCPUs (AMD EPYC)."]}